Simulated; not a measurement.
{"formula": "MgIn2S4", "space_group": "Fd-3m", "property": "doping limits", "method": {"name": "r²SCAN supercells of the charged native defects, at one k-point, corrected for their size, and set against HSE06's band edges", "program": "VASP 6.6.1, with our DFT code for the band edges and the permittivity, and pydefect 0.10.1 for the correction", "known_error": "Where two crystals' limits differed by 0.75 eV or more, the one with the lower value had reached the higher measured carrier density in 26 of 26 p-type pairs, mostly against three oxides, and 36 of 47 n-type ones, and in wide gaps the limits can be too hopeful by 0.7 eV or more."}, "notes": ["The limits are from vacancies of Mg, In and S; interstitial Mg, In and S; the antisites S on Mg, S on In, Mg on S, In on S, In on Mg and Mg on In. Net charges are in brackets, with any spin. With its electrons paired, each is taken at its usual charges, or, if it has none, at growing charges of both signs, up to one that is too great for it, and beyond 4 only as far as its ions' full charges lead. Unpaired electrons are tried where one of those states has a level for them. A listed state needn't be the defect's stable one anywhere in the gap, and at a high charge may include carriers that the host traps beside it. The supercell has 56 atoms, and its images lie 10.8 Å apart. There, at one mean-value k-point, away from Γ, VASP relaxed 66 defect structures with PBEsol, and then, with r²SCAN, each defect's best at each charge that it held. A relaxation stops, often at its first step in the second functional, once it is predicted to gain under 4 meV more in the first or 8 meV in the second, and that gain is counted. One that runs out of steps may have up to 50 meV left. The size correction (after Kumagai and Oba) uses a static permittivity of 11.4.", "A limit is the Fermi level at which the first of these native defects costs nothing, and says nothing of whether a dopant dissolves or is shallow.", "The remaining notes are on the crystal's structure and ground state.", "The gap in r²SCAN is typically 20 to 30% too narrow, by our tests."], "caution": "The crystal's structure or ground state is in some doubt; see the notes after the results.", "values": {"host_band_gap_eV": 2.75, "p_type_limit_above_valence_band_eV": 1.32, "n_type_limit_below_conduction_band_eV": 0.26, "growth_for_these_limits": "the best for each doping"}, "structure": {"origin_choice": 2, "cell": {"a": 10.8}, "sites": [["Mg", "8a", 0.125, 0.125, 0.125], ["In", "16d", 0.5, 0.5, 0.5], ["S", "32e", 0.257, 0.257, 0.257]], "relaxed_in": "r²SCAN", "starting_structure": "a calculated one from the Materials Project"}, "ground_state": {"method": "r²SCAN", "program": "our DFT code", "energy_above_hull_meV_per_atom": 0, "magnetic_order": "none"}, "notes_on_the_results": {"notes": ["Aligned by the mean electrostatic potential, HSE06's valence-band top lies 0.38 eV below r²SCAN's, and its conduction-band bottom 0.17 eV above r²SCAN's, whose gap is 2.20 eV with the supercell's settings. The chemical potentials are bounded by the crystal's competing phases, calculated in our DFT code with r²SCAN at 0 K. Any lower form of its own formula is ignored.", "p-type limit: 1.32 eV, counted from the valence-band top into the gap. With the Fermi level there, In on Mg (+) costs nothing. This is in the growth that favours p-type doping most, with chemical potentials, counted from the elements at 0 K, of −3.35 eV for Mg, −1.98 eV for In and 0.00 eV for S, in equilibrium with elemental S and solid MgS from the Materials Project.", "In that growth, with the Fermi level at the valence-band top, the formation energies, in the order in which the donors would pin it, are −1.32 eV for In on Mg (+), −0.71 eV for the S vacancy (2+), −0.63 eV for interstitial Mg (2+), −0.76 eV for interstitial In (3+), −0.85 eV for Mg on S (4+), −0.62 eV for S on Mg (4+), −0.60 eV for In on S (5+), −0.30 eV for S on Mg (3+, spin 1/2), −0.17 eV for S on Mg (2+), −0.26 eV for In on S (3+), 0.02 eV for In on S (4+, spin 1/2), 0.66 eV for interstitial In (2+, spin 1/2), 1.23 eV for Mg on S (3+, spin 1/2), 0.69 eV for S on Mg (+, spin 1/2), 2.11 eV for In on S (2+, spin 1/2), 2.21 eV for Mg on S (2+), 1.14 eV for S on In (+), 1.66 eV for the S vacancy (+, spin 1/2), 2.14 eV for interstitial In (+) and 4.04 eV for In on S (+). Where a defect costs more at a greater charge, by these energies it never takes that charge with the Fermi level in the gap. In on Mg (+) has 4 S at 2.48 Å, where Mg had 4 S at 2.47 Å.", "n-type limit: 0.26 eV, counted from the conduction-band bottom into the gap. With the Fermi level there, Mg on In (−) and the Mg vacancy (2−) cost nothing. This is in the growth that favours n-type doping most, with chemical potentials, counted from the elements at 0 K, of −2.37 eV for Mg, −0.33 eV for In and −1.07 eV for S, in equilibrium with solid InS from the Materials Project.", "In that growth, with the Fermi level at the conduction-band bottom, the formation energies, in the order in which the acceptors would pin it, are −0.26 eV for Mg on In (−), −0.51 eV for the Mg vacancy (2−), 0.31 eV for In on Mg (−), 1.26 eV for the In vacancy (3−), 2.10 eV for S on Mg (2−), 3.42 eV for In on S (3−), 3.44 eV for the S vacancy (3−, spin 1/2), 2.83 eV for the S vacancy (2−), 2.86 eV for the In vacancy (2−, spin 1/2), 2.93 eV for interstitial S (2−), 6.34 eV for Mg on S (4−), 3.23 eV for In on S (2−, spin 1/2), 5.46 eV for Mg on S (3−, spin 1/2), 1.85 eV for the Mg vacancy (−, spin 1/2), 4.58 eV for Mg on S (2−), 2.63 eV for the S vacancy (−, spin 1/2), 2.79 eV for S on Mg (−, spin 1/2), 3.22 eV for interstitial S (−, spin 1/2), 3.32 eV for In on S (−) and 4.57 eV for Mg on S (−, spin 1/2). Where a defect costs more at a greater charge, by these energies it never takes that charge with the Fermi level in the gap. Mg on In (−) has 6 S at 2.60 Å, where In had 6 S at 2.63 Å.", "HSE06 often falls short in a gap this wide. DD-RSH-CAM, a hybrid whose exact exchange follows the crystal's screening in r²SCAN, puts the band edges 3.3 eV apart, by our DFT code and without spin–orbit coupling. With its edges in place of HSE06's, the same defects would give a p-type limit of 1.60 eV and an n-type limit of 0.55 eV. In our tests on four oxides and nitrides, published n-type limits lay within about 0.2 eV of DD-RSH-CAM's, and three p-type ones between the two hybrids'.", "S on In (3+) and S on In (2+) are left out, since each doesn't hold that charge here, and takes electrons from the valence band or from distant atoms. S on Mg (4−) and S on Mg (3−) are left out, since each doesn't hold that charge here, and gives electrons to the conduction band or to distant atoms. Whether a defect holds a charge was tested only in PBEsol or r²SCAN, so a state that is left out might be held with the Fermi level between r²SCAN's band edge and HSE06's. A hole or an electron in a wide orbital that is made of a band's own states is taken to move with that band's edge from r²SCAN to HSE06. The formation energies above include that change, which is 0.17 eV for Mg on S (3+, spin 1/2), 0.17 eV for In on S (2+, spin 1/2), 0.38 eV for the Mg vacancy (−, spin 1/2), 0.38 eV for the In vacancy (2−, spin 1/2), 0.34 eV for Mg on S (4−) and 0.17 eV for Mg on S (3−, spin 1/2).", "The remaining notes are on the crystal's structure and ground state.", "Only estimates put some other structures of this formula higher, so one may still be lower. They rest partly on a stored DFT result in our DFT code's r²SCAN+rVV10, shifted by a fit to the scale of our DFT code's r²SCAN, and partly on a structure that a learned potential relaxed, and DFT didn't."]}, "run_times": {"this_property": ["Our DFT code, r²SCAN single point (14 atoms, 3×3×3 k-mesh): 3 s on 4 vCPUs (Intel Xeon 6975P-C).", "Our DFT code, HSE06 single point with band energies (14 atoms, 3×3×3 k-mesh, bands at 1 k-point): 76 s on 16 vCPUs (AMD EPYC).", "Our DFT code, r²SCAN single point with band energies (14 atoms, 4×4×4 k-mesh, bands at 4 k-points): 6 s on 4 vCPUs (AMD EPYC).", "Our DFT code, r²SCAN DFPT Γ-point phonons, permittivity and Born charges with their ground state (14 atoms, 4×4×4 k-mesh, further k-points of its own for the field's response): 32 s on 16 vCPUs (AMD EPYC).", "pydefect, finite-size charge corrections, 108 runs: 2 to 3 s each on 4 vCPUs, summing to 4.2 min.", "Our DFT code, r²SCAN DFPT permittivity and Born charges with their ground state (14 atoms, 4×4×4 k-mesh, further k-points of its own for the field's response): 12 s on 16 vCPUs (AMD EPYC).", "Our DFT code, RPA@r²SCAN dielectric matrix at one q-point with its ground state (14 atoms, 1 k-point, 1,314 empty bands, 150 eV screening cutoff): 23 s on 16 vCPUs (Intel Xeon).", "Our DFT code, DD-RSH-CAM single point (14 atoms, 3×3×3 k-mesh): 14 s on 16 vCPUs (Intel Xeon 6975P-C).", "Our DFT code, DD-RSH-CAM's screened stand-in single point with band energies (14 atoms, 3×3×3 k-mesh, bands at 1 k-point): 25 s on 16 vCPUs (AMD EPYC).", "Its runs, timed or not, include those on the perfect crystal, and any on an element, but not those behind its hull of competing phases."]}}